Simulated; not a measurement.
{"series": "CH3NHCCH*, on the clean faces of conductors", "what_changes": "the face", "about": "These values are gathered from the members' own records, and the series may have further members that aren't given here. A pair of members is compared in the methods that have both. The methods disagree on it if two put it in opposite orders, each by more than any stated margin, and it's otherwise too close to tell if one is within that margin. Signs are counted likewise. A percentage is null where the mean size is within the margin. Agreement between methods doesn't show that they're right.", "quantities": [{"quantity": "the energy of CH3NHCCH(g) → CH3NHCCH*, in eV", "methods_and_checks": ["Plane-wave PAW DFT. rev-vdW-DF2 made the structures and vibrations, from starts that learned potentials proposed, and r²SCAN+rVV10, optB88-vdW and RPBE are single points on those structures. optB88-vdW is close kin to rev-vdW-DF2, so their agreement shows little, and RPBE has no dispersion, so it binds large fragments too weakly. A star marks what is adsorbed. Each fragment is alone in its cell on a clean face, where a film that grows is crowded and rough. Energies are electronic, with no zero-point energy unless they say so. Against 9 binding energies of H, O and small molecules on Ru, Rh and Ir, derived from measurements, the mean absolute error was 0.33 eV (29% of the mean size) in rev-vdW-DF2, 0.49 (43%) in r²SCAN+rVV10, 0.33 (29%) in optB88-vdW and 0.29 (25%) in RPBE. In rev-vdW-DF2, all of them were too strong. RPBE's error is mostly that of NH₃ and two alkanes, which it binds too weakly or not at all. In rev-vdW-DF2, 7 differences between them of over 0.2 eV (0.61 on average) were 25% off, and 100% had the right sign. So rev-vdW-DF2 missed our pass mark (0.2 eV and 25%, with differences under 50% off and 85% right in sign). Trends between faces are barely tested. No measured case had a halogen, a precursor or a large ligand, or was on Mo or a compound."], "members": [{"member": "CoAl(110)", "rev-vdW-DF2": -3.31, "r²SCAN+rVV10": -3.71, "optB88-vdW": -3.18, "RPBE": -2.32}, {"member": "θ-CuAl₂(101)", "rev-vdW-DF2": -2.65, "r²SCAN+rVV10": -2.88, "optB88-vdW": -2.68, "RPBE": -1.86}], "agreement": {"margin": 0.05, "all methods but RPBE": {"on_each_member's_sign": {"agree": 2, "disagree": 0}, "on_each_pair's_order": {"agree": 1, "disagree": 0}}, "all methods": {"on_each_member's_sign": {"agree": 2, "disagree": 0}, "on_each_pair's_order": {"agree": 1, "disagree": 0}}, "r²SCAN+rVV10 against rev-vdW-DF2": {"on_each_member's_sign": {"agree": 2, "disagree": 0}, "on_each_pair's_order": {"agree": 1, "disagree": 0}, "mean_difference": -0.315, "mean_absolute_difference_as_percent_of_the_mean_size": 10.6, "mean_absolute_difference_in_changes_between_members_as_percent_of_their_mean_size": 25.8}, "optB88-vdW against rev-vdW-DF2": {"on_each_member's_sign": {"agree": 2, "disagree": 0}, "on_each_pair's_order": {"agree": 1, "disagree": 0}, "mean_difference": 0.05, "mean_absolute_difference_as_percent_of_the_mean_size": 2.7, "mean_absolute_difference_in_changes_between_members_as_percent_of_their_mean_size": 24.2}, "RPBE against rev-vdW-DF2": {"on_each_member's_sign": {"agree": 2, "disagree": 0}, "on_each_pair's_order": {"agree": 1, "disagree": 0}, "mean_difference": 0.89, "mean_absolute_difference_as_percent_of_the_mean_size": 29.9, "mean_absolute_difference_in_changes_between_members_as_percent_of_their_mean_size": 30.3}}}]}